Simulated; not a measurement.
{"formula": "Cu2CdGeTe3Se", "space_group": "Cm", "property": "second-order optical susceptibility", "method": {"name": "r²SCAN perturbation theory to third order, for the electrons at low frequency with the ions held, on the structure from r²SCAN+rVV10", "program": "The DFT code, with our own scripts for the figures over directions", "known_error": "The error of these figures isn't known, since our tests against measurement counted no such run."}, "notes": ["The response has local fields but no excitons, and keeps r²SCAN's own gap, which is about 0.1 eV on its k-mesh, though a mesh can miss the band edges.", "Copper's filled 3d levels lie too high in r²SCAN, which often makes the gap far too narrow, so the electrons' response may be several times too large.", "The remaining notes are on the crystal's structure and ground state.", "r²SCAN+rVV10 puts Cu's and Ag's filled d levels too high, so such a compound's gap is typically 0.6 to 1.1 eV too narrow, and can close.", "With spin–orbit coupling a gap in r²SCAN+rVV10 is usually too narrow, so it needn't be nearer the real one than the gap without."], "caution": "Some of these results are doubtful; see the notes after them.", "structure": {"cell": {"a": 8.552, "b": 8.569, "c": 7.204, "beta": 125.82}, "sites": [["Cu", "4b", 0, 0.2371, 0], ["Cd", "2a", 0.4844, 0, 0.4763], ["Ge", "2a", 0.0068, 0, 0.4819], ["Te", "2a", 0.628, 0, 0.2081], ["Te", "4b", 0.1345, 0.2369, 0.7635], ["Se", "2a", 0.0988, 0, 0.2198]], "relaxed_in": "r²SCAN+rVV10", "starting_structure": "a calculated one from the Open Quantum Materials Database"}, "values": {"powder_d_pm_per_V": null, "largest_d_with_pump_and_harmonic_polarised_alike_pm_per_V": null}, "ground_state": {"method": "r²SCAN+rVV10", "program": "dft", "energy_above_hull_meV_per_atom": 25, "magnetic_order": "none"}, "notes_on_the_results": {"notes": ["This run failed a check, so its figures are only in these notes, as calculated, and aren't given as values. In r²SCAN+rVV10 the gap is only 0.11 eV, under our limit of 0.3 eV, below which a response of third order may be far off. In r²SCAN+rVV10 the least direct gap is only 0.17 eV, under our limit of 0.7 eV, below which a response of third order depends strongly on the gap, and may not be converged.", "d = χ⁽²⁾/2 in pm/V, with x along a, y along b and z normal to both: d₃₃ = −1129, d₃₁ = −1125, d₃₂ = +567, d₁₃ = −517, d₁₁ = −327, d₁₂ = −142, and symmetry gives the rest.", "Kurtz and Perry's root mean square over orientations, as for a powder, is 1035 pm/V. With the pump and its harmonic polarised alike, d reaches 2260 pm/V, at θ = 43° from z and φ = 0° from x.", "The electrons' refractive index at low frequency is 3.700 for light polarised along a; 3.756 along b; 3.986 at θ = 1° from z and φ = 180° from x (x lies along a, and z is normal to a and b). Miller's ratio, the powder's d over the cube of the mean susceptibility of 13.6, is 0.415 pm/V. The run bounds its own numerical error at 19.0 pm/V in an entry of d.", "Spin–orbit coupling, which this response leaves out, closes the crystal's calculated gap, and if it closes the real one these values don't hold."]}, "run_times": {"this_property": ["r²SCAN DFPT Raman tensors and χ⁽²⁾ with their ground state (8 atoms, 4×4×4 k-mesh, 800-point k-mesh for the density and further k-points of its own for the field's response): 65 min on 16 vCPUs (AMD EPYC)."]}}